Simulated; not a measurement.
{"formula": "SrMnFeP2", "space_group": "I-4m2", "property": "magnetic ground state among collinear orders", "method": {"name": "r²SCAN", "program": "dft", "known_error": "On metals of V to Ni other than oxides and halides in our tests, it told rightly whether a magnet has a net moment or is an antiferromagnet in 82 of 96, made strong magnets' net moments 14% too large on average, and gave moments to 13 of 22 that have no magnetic order. Its competing phases and elements may have used any of our builds. Put on one zero, their energies agreed within 0.13 meV per atom in nine of ten, but about one magnetic run in fifty ended in another state."}, "notes": ["The moments are spins alone, and a site's is that within a sphere whose radius is about 0.4 of its atom's shortest bond.", "The polarisation is averaged over about 0.1 eV.", "Moments that are too large can reverse the polarisation's sign, as they do in iron.", "r²SCAN puts the magnetic metals Cr, Fe and Co too low in energy beside many of their compounds, so one that has been made can seem unstable, most of all where that element is among its competing phases.", "In our tests r²SCAN made most magnetic metals' net moments too large, a few by over half. A weak moment can be several times too large, and even a large one may not be real."], "caution": "Some of these results are doubtful; see the notes after them.", "values": {"magnetic_order": "ferrimagnetic", "kind_of_order_is_decided_in_this_method": true, "net_moment_μB_per_formula_unit": 0.99, "magnetisation_T": 0.12, "site_moments_μB": {"Mn": 3.35, "Fe": -2.51, "P": -0.04}, "spin_polarisation_at_fermi_level_percent": 85, "list_of_orders": [{"order": "the ground state's order (spins opposed in all of the Fe–Mn pairs at 2.77 Å, none of the Mn–Mn pairs at 3.91 Å and all of the Fe–Mn pairs at 6.06 Å)", "energy_meV_per_magnetic_atom": 0}, {"order": "spins opposed in all of the Fe–Mn pairs at 2.77 Å, none of the Mn–Mn pairs at 3.91 Å and none of the Fe–Mn pairs at 6.06 Å", "energy_meV_per_magnetic_atom": 30}, {"order": "spins opposed in half of the Fe–Mn pairs at 2.77 Å, all of the Mn–Mn pairs at 3.91 Å and all of the Fe–Mn pairs at 6.06 Å", "energy_meV_per_magnetic_atom": 55}]}, "structure": {"cell": {"a": 3.915, "c": 12.118}, "sites": [["Sr", "2a", 0, 0, 0], ["Mn", "2c", 0, 0.5, 0.25], ["Fe", "2d", 0, 0.5, 0.75], ["P", "4e", 0, 0, 0.3562]], "relaxed_in": "r²SCAN", "starting_structure": "a calculated one from the Open Quantum Materials Database"}, "ground_state": {"method": "r²SCAN", "program": "dft", "energy_above_hull_meV_per_atom": 53}, "notes_on_the_results": {"notes": ["By their coarse meshes of k-points, the list's energies can be several meV off.", "Spins are opposed in all of the Fe–Mn pairs at 2.77 Å and in none of the Fe–Fe pairs at 3.91 Å.", "This is the lowest state found from nine collinear starts. The list's distances and energies, per Mn or Fe atom, are from rougher runs with fewer k-points, on the structure relaxed from parallel spins. Some spins of a parallel start turned over by themselves, so there is no relaxed parallel state to compare with. The list leaves out further states, from +64 up.", "The minority spin has a gap of 0.26 eV, with the Fermi level within 0.05 eV of its upper edge."]}}